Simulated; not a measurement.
{"formula": "Y4MgMn3O12", "space_group": "P-1", "property": "band gap", "method": {"name": "HSE06, without phonons or spin–orbit coupling", "program": "dft", "known_error": "In our tests on 44 magnetic insulators of 3d metals, HSE06 missed the measured gap, mostly an edge of absorption, by 0.7 eV on average, and was usually too wide."}, "notes": ["The least direct gap is taken within one spin.", "HSE06's band edges were sought on its k-mesh, at points where the ground state's bands lie at or near their edges, and where its own levels pointed to a narrower gap. So a place that symmetry doesn't fix is usually taken from those bands, and is only rough.", "HSE06 can hold up moments and open a false gap in a compound that is really a metal, as many with one d electron or a mixed valence are.", "Coordinates of k are in the reciprocal axes of the conventional cell.", "The remaining notes are on the crystal's structure and ground state.", "r²SCAN+U can choose the wrong magnetic order, or give one to a crystal that really has none."], "values": {"band_gap_eV": 1.66, "gap_type": "indirect", "valence_top_at": "near k = (0.35, 0.16, 0.48)", "conduction_bottom_at": "zone-boundary point k = (0.5, 0.5, 0)", "least_direct_gap_eV": 1.93, "least_direct_gap_at": "near k = (0.33, 0.3, 0.08)", "sizes_of_the_largest_moments_within_atomic_spheres_μB": {"Mn": 3.32}}, "structure": {"cell": {"a": 5.25, "b": 5.606, "c": 7.553, "alpha": 89.69, "beta": 89.55, "gamma": 89.34}, "sites": [["Y", "2i", 0.0211, 0.5743, 0.7534], ["Y", "2i", 0.4849, 0.0699, 0.7498], ["Mg", "1a", 0, 0, 0], ["Mn", "1b", 0, 0, 0.5], ["Mn", "1e", 0.5, 0.5, 0], ["Mn", "1h", 0.5, 0.5, 0.5], ["O", "2i", 0.1041, 0.0348, 0.2568], ["O", "2i", 0.2071, 0.3199, 0.5574], ["O", "2i", 0.2068, 0.3135, 0.9474], ["O", "2i", 0.3039, 0.8123, 0.5528], ["O", "2i", 0.3176, 0.7907, 0.9418], ["O", "2i", 0.3871, 0.5386, 0.2404]], "relaxed_in": "r²SCAN+U (U = 1.7 eV on Mn)", "starting_structure": "a guess, made by putting other elements into another crystal's structure, and relaxing or resizing it with learned potentials"}, "ground_state": {"method": "r²SCAN+U", "program": "dft", "energy_above_hull_meV_per_atom": 8, "band_gap_eV": 0.45, "magnetic_order": "ferromagnetic"}, "notes_on_the_results": {"notes": ["Both edges belong to the majority spin.", "The remaining notes are on the crystal's structure and ground state.", "The gap depends on the magnetic order: on the k-points of the final runs in r²SCAN+U, an order with opposed spins at +9.7 meV per Mn has a gap about 0.3 eV wider than the given order's."]}, "run_times": {"this_property": ["HSE06 single point with band energies (20 atoms, 32 k-points, bands at 4 k-points, spin-polarised): 59 s on 16 vCPUs (AMD EPYC)."]}}